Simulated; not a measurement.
{"formula": "Na2BO2(OH)", "space_group": "Pnma", "property": "electronic permittivity and Born charges", "method": {"name": "HSE06 perturbation theory, with the ions held, on the structure from r²SCAN", "program": "dft", "known_error": "In our tests of HSE06 on 19 crystals without moments, the electronic permittivity was typically 2% from the measured one, and at worst 35% too low, but no tested crystal was molecular or hydrogen-bonded."}, "notes": ["The indices and the reflectance, at normal incidence, hold well below the gap and above the vibrations, and the polarisability is by Clausius and Mossotti's relation. A single permittivity is a mean over directions, and the single index and the reflectance follow from the mean electronic permittivity. The principal indices are listed lowest first, and the birefringence is their spread.", "Tensors have x along a and y in the plane of a and b, and a Born tensor is that of the atom at its site's listed position, with a row for each direction of the field. An element's sites are numbered in the structure's order.", "The structure's stability wasn't tested in HSE06.", "The remaining notes are on the crystal's structure and ground state.", "The gap in r²SCAN is typically 20 to 30% too narrow, by our tests."], "structure": {"cell": {"a": 8.583, "b": 3.459, "c": 9.826}, "sites": [["Na", "4c", 0.0704, 0.25, 0.1038], ["Na", "4c", 0.1732, 0.25, 0.4457], ["H", "4c", 0.4018, 0.25, 0.7713], ["B", "4c", 0.1366, 0.25, 0.7403], ["O", "4c", 0.1286, 0.25, 0.8782], ["O", "4c", 0.2698, 0.25, 0.6664], ["O", "4c", 0.4943, 0.25, 0.8373]], "relaxed_in": "r²SCAN", "starting_structure": "a measured one from the Crystallography Open Database"}, "values": {"electronic_permittivity": 2.25, "refractive_index": 1.5, "principal_refractive_indices": [1.437, 1.51, 1.551], "birefringence": 0.115, "reflectance_below_the_gap": 0.04, "electronic_polarisability_Å3_per_formula_unit": 5.12, "electronic_permittivity_tensor": [[2.41, 0, 0], [0, 2.06, 0], [0, 0, 2.28]], "born_charges_e": [{"site": "Na1", "mean": 1.05, "tensor": [[1.01, 0, -0.01], [0, 1.07, 0], [-0.01, 0, 1.06]]}, {"site": "Na2", "mean": 1.09, "tensor": [[1.04, 0, -0.01], [0, 1.05, 0], [-0.02, 0, 1.18]]}, {"site": "H", "mean": 0.73, "tensor": [[1.37, 0, 0.8], [0, 0.26, 0], [0.45, 0, 0.57]]}, {"site": "B", "mean": 1.82, "tensor": [[2.68, 0, -0.13], [0, 0.58, 0], [-0.14, 0, 2.19]]}, {"site": "O1", "mean": -1.54, "tensor": [[-1.38, 0, 0.08], [0, -1.12, 0], [0.08, 0, -2.11]]}, {"site": "O2", "mean": -1.65, "tensor": [[-2.37, 0, 0.1], [0, -1.01, 0], [0.26, 0, -1.57]]}, {"site": "O3", "mean": -1.5, "tensor": [[-2.36, 0, -0.01], [0, -0.82, 0], [0.11, 0, -1.32]]}]}, "ground_state": {"method": "r²SCAN", "program": "dft", "energy_above_hull_meV_per_atom": 0, "magnetic_order": "none"}, "run_times": {"this_property": ["HSE06 single point (28 atoms, 12 k-points): 8 s on 16 vCPUs (AMD EPYC).", "HSE06 DFPT permittivity and Born charges with their ground state (28 atoms, 12 k-points, further k-points of its own for the field's response): 71 s on 16 vCPUs (AMD EPYC).", "Together these used 21 vCPU-minutes."]}}